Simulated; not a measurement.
{"formula": "KLiMgO2", "space_group": "C2/m", "property": "electric field gradients and quadrupole couplings", "method": {"name": "r²SCAN", "program": "dft", "known_error": "In our tests on 74 crystals, 83 quadrupole couplings of various elements lay typically 10% from the measured ones, and within 25% four times in five, though small ones can be far off."}, "notes": ["The gradients are for atoms at rest. Vzz is the tensor's principal value of largest size. A coupling is the size of eQVzz/h, for the isotope's tabulated quadrupole moment Q (Stone, IAEA, INDC(NDS)-0833, 2021). A site's number counts its element's sites in the structure's order.", "The remaining notes are on the crystal's structure and ground state.", "The gap in r²SCAN is typically 20 to 30% too narrow, by our tests."], "caution": "Some of these results are doubtful; see the notes after them.", "values": {"sites": {"K": {"Vzz_1e21_V_per_m2": -1.71, "asymmetry": 0.07, "isotope": "39K", "quadrupole_coupling_size_MHz": 2.5, "highest_NQR_line_MHz": 1.25}, "Li": {"Vzz_1e21_V_per_m2": 0.14, "asymmetry": 0.43, "isotope": "7Li", "quadrupole_coupling_size_MHz": 0.136, "highest_NQR_line_MHz": 0.07}, "Mg": {"Vzz_1e21_V_per_m2": 1.94, "asymmetry": 0.34, "Vzz_axis": "towards a neighbouring O", "isotope": "25Mg", "quadrupole_coupling_size_MHz": 9.33, "highest_NQR_line_MHz": 2.74}, "O1": {"Vzz_1e21_V_per_m2": -1.51, "asymmetry": 0.97, "isotope": "17O", "quadrupole_coupling_size_MHz": 0.938, "highest_NQR_line_MHz": 0.249}, "O2": {"Vzz_1e21_V_per_m2": -1.3, "asymmetry": 0.44, "isotope": "17O", "quadrupole_coupling_size_MHz": 0.802, "highest_NQR_line_MHz": 0.232}}}, "structure": {"cell": {"a": 10.812, "b": 3.348, "c": 8.258, "beta": 120.12}, "sites": [["K", "4i", 0.1607, 0, 0.1309], ["Li", "4i", 0.3361, 0, 0.5525], ["Mg", "4i", 0.0408, 0, 0.6803], ["O", "4i", 0.1557, 0, 0.5549], ["O", "4i", 0.4601, 0, 0.1961]], "relaxed_in": "r²SCAN", "starting_structure": "a calculated one, made by putting other elements into a structure from the Materials Project or the Crystallography Open Database and relaxing it with the learned potential PET-OMat"}, "ground_state": {"method": "r²SCAN", "program": "dft", "energy_above_hull_meV_per_atom": 11, "magnetic_order": "none"}, "notes_on_the_results": {"notes": ["Where the asymmetry is near 1, Vzz's sign and axis say little."]}, "run_times": {"this_property": ["r²SCAN single point with electric field gradients (10 atoms, 300 k-points): 21 s on 4 vCPUs (Intel Xeon)."]}}